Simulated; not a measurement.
{"formula": "CaNb2O6", "space_group": "Pbcn", "property": "band gap under pressure", "method": {"name": "r²SCAN, from cells of slightly less and more volume with the shape and atoms relaxed, at 0 K", "program": "dft", "known_error": "In our tests of r²SCAN on nine mostly stiff crystals without moments, the gap's dE/d ln V was on average 1.0 eV from the measured one and its dE/dP 7 meV per GPa, though a soft crystal's error per GPa can be many times that."}, "notes": ["The remaining notes are on the crystal's structure and ground state.", "In a wide-gap oxide of Ti, V, Nb, Ta, Mo or W, the gap in r²SCAN is typically 0 to 15% below the measured edge of absorption, by our tests."], "caution": "Some of these results are doubtful; see the notes after them.", "values": {"gap_slope_with_pressure_meV_per_GPa": -19.2, "gap_slope_with_log_volume_eV": 1.92, "least_direct_gap_slope_with_log_volume_eV": null, "hydrostatic_bulk_modulus_GPa": 99.9}, "structure": {"cell": {"a": 15.001, "b": 5.784, "c": 5.218}, "sites": [["Ca", "4c", 0, 0.2221, 0.25], ["Nb", "8d", 0.1651, 0.3138, 0.7009], ["O", "8d", 0.0884, 0.0986, 0.5954], ["O", "8d", 0.0997, 0.4304, 0.9916], ["O", "8d", 0.243, 0.3599, 0.3766]], "relaxed_in": "r²SCAN", "starting_structure": "a measured one from the Crystallography Open Database"}, "ground_state": {"method": "r²SCAN", "program": "dft", "energy_above_hull_meV_per_atom": 0, "band_gap_eV": 4.22, "magnetic_order": "none"}, "notes_on_the_results": {"notes": ["With 2% less and more volume (steps of 0.02 in ln V), and the shape and atoms relaxed, the pressure changes by +2.09 and −1.90 GPa, which is a bulk modulus of 99.9 GPa. Each 1% of volume changes a by 0.20%, b by 0.65% and c by 0.16%.", "The r²SCAN gap changes by −39 meV when squeezed and by +38 meV when stretched, so dE/d ln V is 1.92 eV and dE/dP is −19.2 meV per GPa.", "The least direct gap changes by −64 meV when squeezed and by +35 meV when stretched. Those make no single slope. The squeezed side alone gives a dE/d ln V of 3.21 eV and the stretched side 1.76, and neither counts as a result."]}, "run_times": {"this_property": ["r²SCAN relaxation in a fixed cell, 8 runs (36 atoms, 100 k-points): from 19 s (2 steps) to 3.9 min (10 steps) on 16 vCPUs (AMD EPYC), summing to 10 min.", "r²SCAN single point with band energies, 3 runs (36 atoms, 24 k-points): from 11 s to 37 s (both of those: bands at 55 k-points) on 16 vCPUs (AMD EPYC), summing to 68 s.", "Together these used 3.0 vCPU-hours."]}}